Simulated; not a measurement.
{"formula": "C6H10CoN2O8", "space_group": "C2/c", "property": "Bader charges", "method": {"name": "r²SCAN+U+rVV10 (U = 2.3 eV on Co), with Bader's analysis of the density", "program": "our DFT code", "known_error": "In our tests on over 100 crystals, our DFT code's and VASP's mean charges of an element differed by 0.01 e in the median, and by about 0.3 e at most, in perchlorates, where our DFT code's match a calculation with all the electrons."}, "notes": ["Sites are numbered by element in the order of the structure's list, and are given only where an element's atoms differ by 0.05 e or more.", "A Bader charge is not an oxidation state: in a salt it's usually smaller, and in an alloy it also counts how the atoms share the space.", "Our own script averages the atoms' charges, and gives any maximum of the density on a bond between two like atoms of a non-metal or metalloid to those atoms.", "The remaining notes are on the crystal's structure and ground state.", "In our tests on oxides, the gap in r²SCAN with a U missed measured ones by 0.5 eV on average, and was about as often too wide as too narrow.", "r²SCAN+U+rVV10 can choose the wrong magnetic order, or give one to a crystal that really has none."], "caution": "The crystal's structure or ground state is in some doubt; see the notes after the results.", "structure": {"cell": {"a": 12.455, "b": 7.252, "c": 11.706, "beta": 110.86}, "sites": [["N", "8f", 0.0905, 0.2047, 0.8584], ["H", "8f", 0.0905, 0.0801, 0.3435], ["H", "8f", 0.1087, 0.2359, 0.1229], ["H", "8f", 0.1799, 0.2993, 0.5812], ["H", "8f", 0.1842, 0.0933, 0.6274], ["H", "8f", 0.2337, 0.2152, 0.2192], ["Co", "4c", 0.25, 0.25, 0], ["C", "8f", 0.042, 0.3641, 0.8084], ["C", "8f", 0.0488, 0.047, 0.8027], ["C", "8f", 0.0795, 0.4722, 0.3931], ["O", "8f", 0.014, 0.3395, 0.3791], ["O", "8f", 0.1764, 0.4896, 0.4798], ["O", "8f", 0.1829, 0.1775, 0.1346], ["O", "8f", 0.1808, 0.2216, 0.6499]], "relaxed_in": "r²SCAN+U+rVV10 (U = 2.3 eV on Co)", "starting_structure": "a measured one from the Crystallography Open Database"}, "values": {"mean_charges_e": {"N": -1.32, "H": 0.54, "Co": 1.43, "C": 0.98, "O": -1.27}, "charges_of_unlike_sites_e": {"H1": 0.15, "H2": 0.65, "H3": 0.63, "H4": 0.62, "H5": 0.65, "C1": 0.57, "C2": 0.58, "C3": 1.79}, "mean_basin_volumes_Å3": {"N": 12.6, "H": 2.5, "Co": 9.4, "C": 7.5, "O": 17.2}}, "ground_state": {"method": "r²SCAN+U+rVV10", "program": "our DFT code", "energy_above_hull_meV_per_atom": 141, "magnetic_order": "antiferromagnetic", "kind_of_order_is_decided_in_this_method": false}, "notes_on_the_results": {"notes": ["The remaining notes are on the crystal's structure and ground state.", "The magnetic order is undecided, since the lowest states are too close to rank with confidence.", "The gap depends on the order: in r²SCAN+U+rVV10 and on the same k-points, another state, with a net moment of 3.0 μB per formula unit, has a gap that is 0.11 eV narrower."]}, "run_times": {"this_property": ["Our DFT code, r²SCAN+U+rVV10 single point with Bader charges (54 atoms, 75 k-points, spin-polarised): 1.8 min on 16 vCPUs (Intel Xeon)."]}}